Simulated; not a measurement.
{"formula": "Ca3MgAg3", "space_group": "C2/m", "property": "Bader charges", "method": {"name": "r²SCAN, with Bader's analysis of the density", "program": "our DFT code", "known_error": "In our tests on over 100 crystals, our DFT code's and VASP's mean charges of an element differed by 0.01 e in the median, and by about 0.3 e at most, in perchlorates, where our DFT code's match a calculation with all the electrons."}, "notes": ["Sites are numbered by element in the order of the structure's list, and are given only where an element's atoms differ by 0.05 e or more.", "A Bader charge is not an oxidation state: in a salt it's usually smaller, and in an alloy it also counts how the atoms share the space.", "Our own script averages the atoms' charges, and gives any maximum of the density on a bond between two like atoms of a non-metal or metalloid to those atoms.", "Electrons between the atoms, as in an electride, count as an atom's unless the density has a maximum there."], "values": {"mean_charges_e": {"Ca": 1.34, "Mg": 1.18, "Ag": -1.74}, "charges_of_unlike_sites_e": {"Ag1": -2.04, "Ag2": -1.4, "Ag3": -1.77}, "mean_basin_volumes_Å3": {"Ca": 16.7, "Mg": 11.0, "Ag": 41.2}}, "structure": {"cell": {"a": 11.844, "b": 4.406, "c": 15.095, "beta": 110.25}, "sites": [["Ca", "4i", 0.0124, 0, 0.3755], ["Ca", "4i", 0.1079, 0, 0.9233], ["Ca", "4i", 0.2381, 0, 0.2265], ["Mg", "4i", 0.2655, 0, 0.589], ["Ag", "4i", 0.3776, 0, 0.4526], ["Ag", "4i", 0.3917, 0, 0.9238], ["Ag", "4i", 0.4662, 0, 0.7663]], "relaxed_in": "r²SCAN", "starting_structure": "a calculated one from the Alexandria database"}, "ground_state": {"method": "r²SCAN", "program": "our DFT code", "energy_above_hull_meV_per_atom": 28, "magnetic_order": "none"}, "run_times": {"this_property": ["Our DFT code, r²SCAN single point with Bader charges (14 atoms, 288 k-points): 29 s on 16 vCPUs (Intel Xeon)."]}}